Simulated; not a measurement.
{"formula": "HfPtGa", "space_group": "P-62c", "property": "electric field gradients and quadrupole couplings", "method": {"name": "r²SCAN", "program": "dft", "known_error": "These runs use's own PAW data, which differ from the ground state's."}, "notes": ["The gradients are for atoms at rest. Vzz is the tensor's principal value of largest size. A coupling is the size of eQVzz/h, for the isotope's tabulated quadrupole moment Q (Stone, IAEA, INDC(NDS)-0833, 2021). A site's number counts its element's sites in the structure's order.", "Spin–orbit coupling is left out, which can move the gradients at and beside Hf and Pt. In our tests it moved some heavy elements' by next to nothing, and Bi's in Bi₂Se₃ by over half."], "caution": "Some of these results are doubtful; see the notes after them.", "values": {"sites": {"Hf": {"Vzz_1e21_V_per_m2": -13.2, "asymmetry": 0.99, "isotope": "177Hf", "quadrupole_coupling_size_MHz": 1072, "highest_NQR_line_MHz": 206}, "Pt1": {"Vzz_1e21_V_per_m2": 24.9, "asymmetry": 0.0, "Vzz_axis": "along c"}, "Pt2": {"Vzz_1e21_V_per_m2": 11.5, "asymmetry": 0.0, "Vzz_axis": "along c"}, "Ga": {"Vzz_1e21_V_per_m2": 3.57, "asymmetry": 0.77, "isotope": "69Ga", "quadrupole_coupling_size_MHz": 14.8, "highest_NQR_line_MHz": 8.08}}}, "structure": {"cell": {"a": 7.125, "c": 7.042}, "sites": [["Hf", "6h", 0.0235, 0.4085, 0.25], ["Pt", "2b", 0, 0, 0.25], ["Pt", "4f", "1/3", "2/3", 0.5328], ["Ga", "6g", 0.7323, 0, 0]], "relaxed_in": "r²SCAN", "starting_structure": "a calculated one from the Materials Project"}, "ground_state": {"method": "r²SCAN", "program": "dft", "energy_above_hull_meV_per_atom": 0, "magnetic_order": "none"}, "notes_on_the_results": {"notes": ["By Löwdin's projections in the DFT code, Pt1's d orbitals hold 8.87 electrons, and dxy + dx²−y² − (dxz + dyz)/2 − dz² is −0.06, with z along the axis of Vzz; Pt2's d orbitals hold 8.82 electrons, and dxy + dx²−y² − (dxz + dyz)/2 − dz² is 0.00, with z along the axis of Vzz. These counts move charge from anions to cations, so they compare only between sites with like neighbours, and to about 0.03 electron. A positive imbalance makes Vzz more positive, but uneven p orbitals, which aren't counted, often outweigh it.", "The gradient at Pt1 and Pt2 is what is left of large parts that cancel.", "At Hf and Ga, a coarser mesh of k-points may change the gradient by up to a quarter, or by 0.04 × 10²¹ V/m² where it is small.", "We haven't compared a gradient at Pt1 and Pt2 with measurement, so the known error doesn't cover it.", "Where the asymmetry is near 1, Vzz's sign and axis say little.", "The remaining notes are on the crystal's structure and ground state.", "Spin–orbit coupling takes the ground state's density of states at the Fermi level from 0.34 to 0.26 per eV per atom."]}, "run_times": {"this_property": ["r²SCAN single point with electric field gradients (18 atoms, 9×9×9 k-mesh): 3.1 min on 4 vCPUs (Intel Xeon).", "r²SCAN single point with electric field gradients on a coarser k-mesh as a check (18 atoms, 7×7×7 k-mesh): 43 s on 4 vCPUs (Intel Xeon).", "r²SCAN single point (18 atoms, 7×7×7 k-mesh): 2.0 min on 4 vCPUs (AMD EPYC).", "Together these used 23 vCPU-minutes."]}}